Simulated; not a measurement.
{"step": "Hf(N(CH3)2)3(NH)* → Hf(HN(CH3)2)(N(CH3)2)2N*", "face": "HfN(100)", "about": "Part of a network of reactions for the thermal atomic layer deposition of HfN on itself. The slab was cut from the crystal at rev-vdW-DF2's lattice (a = 4.529 Å), and is 6.9 Å thick, with its lowest 50% of atoms held and Hf and N outermost. In rev-vdW-DF2 it had the lowest surface energy of 6 endings with the film's own formula, of 6 low-index faces that aren't polar, each in its smallest cell. In rev-vdW-DF2's tests of this slab with Cl, CO and an adatom, a finer k-mesh than the energies' moved an energy of adsorption by up to 0.02 eV (1.1%), a wider cell (where the site was the same) by 0.01 eV (0.6%), and more held layers by 0.07 eV (3.0%), where the percentages are of those energies' mean size. Its low work function can bring the program's warning of density in the vacuum, but 7.5 Å more vacuum moved the energies of NH₃, NH₂ and Br by at most 0.001 eV (0.1% of their binding). Vibrations are taken on a rigid slab, so by the reduced mass the stretch of a bond to one of its N, other than H's, can be a quarter or more too low.", "method": "Plane-wave PAW DFT in our DFT code. rev-vdW-DF2 made the structures and vibrations, from starts that learned potentials proposed, and r²SCAN+rVV10, optB88-vdW and RPBE are single points on those structures. optB88-vdW is close kin to rev-vdW-DF2, so their agreement shows little, and RPBE has no dispersion, so it binds large fragments too weakly. A star marks what is adsorbed. Each fragment is alone in its cell on a clean face, where a film that grows is crowded and rough. Energies are electronic, with no zero-point energy unless they say so. The slab is Hf60N60, with its lowest 60 atoms held, in a cell of 1.54 nm² by 27.5 Å, with a dipole correction. Its k-mesh is 2×2 shifted for structures and 3×3 shifted for energies, which are extrapolated from a Gaussian smearing of 0.2 eV. Each energy had a search for lower electronic states. rev-vdW-DF2's also tested for a magnet, and the other methods have spin only where it found one. Wavenumbers are with the slab held still, so by the reduced mass the stretch of a bond to one of its atoms is too low, by up to about half where that atom is much the lighter. Reactants and products are each at their lowest found, and apart, from runs that aren't among those timed here. Atoms count as bonded within 1.22 times the sum of their covalent radii plus 0.1 Å, and hollows of different stacking aren't told apart.", "search": "The learned potential PET-MAD began 18 scans and 40 guesses with the bonds half made, and refined the lowest, which it also tried at 24 other places. Another learned potential climbed from 32 copies of the lowest tops. DFT tried 4 of the lowest paths, and a lower one may exist. Moves between sites and conformers are taken to be faster than the step. One calculator jumped between all these structures, which is the likely cause of any warning on its trajectory's energy.", "known_errors": ["Against 15 barriers of small molecules on Ru, Rh, Ir and NiAl, derived from measurements (three are those of functionals that match molecular beams, one of them RPBE), the mean absolute error was 0.41 eV (46% of the mean size) in rev-vdW-DF2, 0.50 (55%) in r²SCAN+rVV10, 0.35 (39%) in optB88-vdW and 0.16 (18%) in RPBE. On average rev-vdW-DF2 put the 7 from the gas 0.56 eV (77%) too low, the 5 splittings on the surface 0.29 eV (31%) too low and the 3 recombinations 0.28 eV (22%) too high. In rev-vdW-DF2, 29 differences between them of over 0.2 eV (0.87 on average) were 58% off, and 86% had the right sign. So rev-vdW-DF2 missed our pass mark (0.2 eV and 25%, with differences under 50% off and 85% right in sign). RPBE met it. Trends between faces are barely tested. No measured case had a halogen, a precursor or a large ligand, or was on Mo or a silicide.", "In all 26 whole reactions that were checked against tabulated enthalpies (of metal halides, carbonyls and RuO₄), all four methods put the way from the gaseous precursor to the film too far uphill, by a mean 1.6 to 1.9 eV a molecule (47% to 57% of the mean size). Their spread doesn't show this error, and how it's shared among the steps is unknown.", "A random 162 steps were searched again on PET-MAD alone, about three times as hard and from another seed. In rev-vdW-DF2 its top was over 0.1 eV lower (about 14% of a typical barrier) in 24, and that much higher in 11. Only 10 of the lower ones were converged saddles that lead to the products, and those were at most 0.5 eV lower.", "As a test of the program alone, VASP made r²SCAN+rVV10 single points on the same structures for 1099 steps of smaller fragments without spin. Its barriers differed from our DFT code's by a mean 0.004 eV (0.6% of their mean size), and by at most 0.03."], "outcome": "The top is a saddle that was converged on DFT's forces, with a negative curvature along its mode. DFT relaxations from its two sides gave the structures before and after it. Those could stop at 0.05 eV/Å, so either may be a shelf and no true minimum.", "top_above_the_reactants_eV": {"rev-vdW-DF2": 1.67, "r²SCAN+rVV10": 1.74, "optB88-vdW": 1.74, "RPBE": 1.73, "range": "0.07 eV, 4% of their mean size (0.07 eV without RPBE)"}, "reaction_energy_eV": {"rev-vdW-DF2": 0.73, "r²SCAN+rVV10": 0.8, "optB88-vdW": 0.76, "RPBE": 0.77, "range": "0.07 eV, 9% of their mean size (0.07 eV without RPBE)", "signs": "agree"}, "rates": {"about": "By transition-state theory, at kT/h over the highest in free energy of the top and the two sides, with no tunnelling, diffusion or count of equivalent paths. Where two fragments meet, a constant is per site, and is to be multiplied by both coverages. The adsorbate's atoms vibrate harmonically on a rigid slab, with imaginary modes and those under 50 cm⁻¹ raised to that, which understates the entropy of what is loosely bound.", "°C": [200, 300, 400], "forward": {"rev-vdW-DF2_zero_point_change_to_the_top_eV": -0.03, "rev-vdW-DF2_prefactor_over_the_top_at_300_°C_per_s": "5.3e+11", "log10_rate_constant_per_s": {"rev-vdW-DF2": [-5.7, -2.7, -0.6], "r²SCAN+rVV10": [-6.4, -3.3, -1.1], "optB88-vdW": [-6.5, -3.3, -1.1], "RPBE": [-6.4, -3.2, -1.0], "range": [0.8, 0.6, 0.5], "range_without_RPBE": [0.8, 0.6, 0.5]}}, "backward": {"rev-vdW-DF2_zero_point_change_to_the_top_eV": -0.15, "rev-vdW-DF2_prefactor_over_the_top_at_300_°C_per_s": "3.5e+12", "log10_rate_constant_per_s": {"rev-vdW-DF2": [4.1, 5.6, 6.7], "r²SCAN+rVV10": [4.1, 5.6, 6.7], "optB88-vdW": [3.6, 5.2, 6.4], "RPBE": [3.9, 5.4, 6.5], "range": [0.5, 0.4, 0.3], "range_without_RPBE": [0.5, 0.4, 0.3]}}}, "in_rev-vdW-DF2": {"apart": {"Hf(N(CH3)2)3(NH)*": "Hf to 4 Hf and 1 N; N to 1 Hf (×3)", "Hf(HN(CH3)2)(N(CH3)2)2N*": "Hf to 4 Hf and 1 N; N to 1 Hf (×3)"}, "along_the_path": {"before": {"eV_against_the_top_on_the_structures_mesh": -1.67, "parting_N29–H30_Å": 1.02, "forming_N24–H30_Å": 3.68, "bonded": "Hf to 4 Hf and 1 N; N to 1 Hf (×3)"}, "top": {"eV_against_the_top_on_the_structures_mesh": 0.0, "parting_N29–H30_Å": 1.37, "forming_N24–H30_Å": 1.33, "bonded": "Hf to 4 Hf and 1 N; N to 1 Hf (×3)"}, "after": {"eV_against_the_top_on_the_structures_mesh": -0.93, "parting_N29–H30_Å": 3.48, "forming_N24–H30_Å": 1.03, "bonded": "Hf to 4 Hf and 1 N; N to 1 Hf (×3)"}}, "at_the_top": {"bonds_to_the_slab_Å": {"Hf1–N(s)": [2.23], "Hf1–Hf(s)": [3.05, 3.25, 3.26, 3.42], "N6–Hf(s)": [2.35], "N15–Hf(s)": [2.31], "N29–Hf(s)": [2.02]}, "own_bonds_Å": {"Hf1–N6": 2.31, "C2–N6": 1.48, "N6–C7": 1.47, "Hf1–N15": 2.29, "C11–N15": 1.47, "N15–C16": 1.47, "Hf1–N24": 2.31, "C20–N24": 1.46, "N24–C25": 1.46, "Hf1–N29": 1.96, "Hf1–H30": 2.05, "N24–H30": 1.33}, "bader_charge_e": -1.0, "bader_charges_e": {"Hf1": 2.01, "C2": 0.28, "N6": -1.2, "C7": 0.31, "C11": 0.31, "N15": -1.21, "C16": 0.29, "C20": 0.34, "N24": -1.14, "C25": 0.34, "N29": -1.43}, "work_function_eV": {"clean": 2.87, "with_it": 2.84}, "d_band_centre_of_the_bonded_atoms_when_clean_eV": 1.44, "largest_move_of_a_slab_atom_Å": 0.31, "wavenumbers_cm-1": "1466i 67 69 81 86 98 107 119 136 152 171 189 200 210 235 240 247 248 251 256 268 277 287 290 307 319 348 390 401 468 476 482 621 704 893 901 932 1018 1023 1039 1062 1066 1067 1092 1096 1110 1114 1116 1132 1196 1198 1214 1356 1364 1365 1385 1388 1391 1402 1407 1415 1424 1429 1435 1436 1441 1446 1449 1455 1461 1465 1648 2709 2742 2800 2801 2857 2867 2875 2883 2891 2900 2912 2925 2966 2986 3000 3013 3026 3043", "structure_Å": "Hf1 0.00 0.00 2.29; C2 3.11 -0.82 2.85; H3 3.15 -0.83 3.96; H4 3.21 0.23 2.52; H5 3.98 -1.41 2.50; N6 1.85 -1.38 2.33; C7 1.74 -2.76 2.83; H8 1.86 -2.82 3.93; H9 2.56 -3.41 2.41; H10 0.78 -3.20 2.54; C11 -3.11 0.14 2.91; H12 -3.07 0.19 4.02; H13 -4.14 0.48 2.63; H14 -3.01 -0.91 2.60; N15 -2.07 0.98 2.31; C16 -2.25 2.35 2.82; H17 -1.40 2.98 2.51; H18 -3.20 2.78 2.45; H19 -2.31 2.36 3.92; C20 -0.01 1.83 5.18; H21 -0.16 2.66 4.47; H22 -0.95 1.66 5.73; H23 0.75 2.16 5.92; N24 0.45 0.65 4.46; C25 0.95 -0.33 5.43; H26 0.16 -0.58 6.17; H27 1.24 -1.26 4.94; H28 1.82 0.06 6.00; N29 1.07 1.63 2.17; H30 1.13 1.24 3.48; Hf(s) 1.88 -1.33 -0.01; Hf(s) -1.27 -2.13 -0.06; Hf(s) -2.05 1.03 -0.01; Hf(s) 1.13 1.86 0.17; N(s) -0.06 -0.11 0.07"}}, "run_times": ["a search for a fragment's poses with the learned potential PET-MAD (150 atoms): 1,270 s on 16 vCPUs (Intel Xeon).", "a search for a step's saddles with the learned potential PET-MAD (150 atoms): 1,165 s on 16 vCPUs (AMD EPYC).", "rev-vdW-DF2 search for a saddle and its ends in our DFT code, with the learned potential PET-MAD choosing the steps, 2 runs (150 atoms): 4,602 to 6,550 s each on 16 vCPUs (AMD EPYC, Intel Xeon).", "rev-vdW-DF2 relaxation of a slab in our DFT code (120 atoms): 125 s on 16 vCPUs (AMD EPYC).", "a run of our DFT code that needed more memory, 2 runs (120 to 150 atoms): 345 to 590 s each on 16 vCPUs (AMD EPYC, Intel Xeon).", "rev-vdW-DF2 single point on a slab in our DFT code, with a search for lower electronic states, 2 runs (120 to 150 atoms): 1,096 to 1,102 s each on 32 vCPUs (Intel Xeon).", "r²SCAN+rVV10 single point on a slab in our DFT code, with a search for lower electronic states, 2 runs (120 to 150 atoms): 994 to 1,034 s each on 16 vCPUs (Intel Xeon).", "optB88-vdW single point on a slab in our DFT code, with a search for lower electronic states, 2 runs (120 to 150 atoms): 323 to 469 s each on 16 vCPUs (Intel Xeon).", "RPBE single point on a slab in our DFT code, with a search for lower electronic states, 2 runs (120 to 150 atoms): 198 to 226 s each on 16 vCPUs (AMD EPYC, Intel Xeon).", "rev-vdW-DF2 single point on a slab in our DFT code, with a search for lower electronic states (120 atoms): 122 s on 16 vCPUs (AMD EPYC).", "searches for saddles and their ends with a learned potential, and not DFT (150 atoms): 22 s on one shared H100.", "rev-vdW-DF2 force constants of an adsorbate by finite differences in our DFT code, 5 runs (150 atoms): 1,828 to 3,308 s each on 16 vCPUs (AMD EPYC, Intel Xeon)."]}